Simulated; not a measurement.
{"title": "Cl• breaking the Si–Si dimer bond of (*O)(*Si)(*SiCl)SiCl, on Si(100)-(2×1), with one Cl on each dimer atom", "sort": "a radical's attack on a dimer bond", "process": "chemical etching, by neutral molecules or atoms in a vacuum, with no ions, light or solvent", "equation": "(*O)(*Si)(*SiCl)SiCl + Cl(g) → Si49–Cl82–Si52, with the radical bridging the two atoms whose bond has parted", "notation": "A star marks an atom that is bound to the rest of the solid, a dot a dangling bond, and (g) one molecule or atom in the gas.", "surface": "Si(100)-(2×1), with one Cl on each dimer atom. An O atom was put into one of the reacting atom's bonds to the solid.", "molecules": ["Cl, chlorine atom"], "series": [{"series": "A radical breaks one of a surface atom's bonds (the etchant: Cl; the surface: Si(100)-(2×1), with one Cl on each dimer atom; the site: 1; the atom's end groups: Cl; the atom's bonds to the solid: 3; the atom that the radical attacks: the reacting one; the O atoms in its back bonds: 1; the kind of bond: one to the solid)", "what_changes": "the bond", "here": "to *SiCl (a dimer bond)"}, {"series": "A radical breaks one of a surface atom's bonds (the etchant: Cl; the surface: Si(100)-(2×1), with one Cl on each dimer atom; the site: 1; the bond: to *SiCl (a dimer bond); the atom's end groups: Cl; the atom's bonds to the solid: 3; the atom that the radical attacks: the reacting one)", "what_changes": "the O atoms in its back bonds", "here": "1"}, {"series": "A radical breaks one of a surface atom's bonds (the etchant: X; the surface: Si(100)-(2×1), with one X on each dimer atom; the site: 1; the bond: to *SiX (a dimer bond); the atom's end groups: X; the atom's bonds to the solid: 3; the atom that the radical attacks: the reacting one; the O atoms in its back bonds: 1)", "what_changes": "the halogen X", "here": "Cl"}], "method": {"slab": "The slab was cut from the bulk crystal, with 7 atomic layers and an H-capped back. The lowest 2 layers and their H are held. For this record DFT relaxed all but the 32 held atoms of the slab's 81 (Si₅₆H₁₆OCl₈), in a periodic cell of 10.87 by 10.87 Å at 90° (1.18 nm²) that is 25 Å high.", "dft": "Plane-wave PAW DFT in our DFT code, with a cutoff of 540 eV (around which the plane waves fade out), a 2×2 mesh of k-points shifted from Γ by 0.5 and 0.5 of a step, Gaussian smearing of 0.01 eV and a dipole correction. Each gas is one molecule in a box, at the same cutoff. Structures were converged on r²SCAN+rVV10's own forces, to 0.03 eV/Å unless a doubt says otherwise, by our optimiser, in which a learned potential only chooses the next point. Each energy is then a single point with a search for lower electronic states, magnetic ones included. The values in HSE06-D3(BJ), rev-vdW-DF2 and RPBE are such single points on r²SCAN+rVV10's structures, and not those methods' own minima or saddles. RPBE has no dispersion term, so can put a state that dispersion binds, as it does a large adsorbed molecule, far too high. VASP 6.6.1 repeated r²SCAN+rVV10's single points, with its own PAW datasets and a cutoff of 600 eV.", "search": "Paths were searched with the potential PET-MAD (PET-MAD-S 1.6, learned from r²SCAN without spin), with D3(BJ) added. From 1 choice of reacting atoms it relaxed 80 poses with the bonds half made, tried to climb from 1 of them to saddles, and drove the bonds from 26 other starts, and found 0 paths. A path, or another reaction altogether, may exist. Beside those counts, a second search from 21 new starts, with another learned potential, offered DFT no further path. Paths that begin after some other reaction were refused. That was so for 26 of the first search's tries, so another reaction may come first. Products with no other broken bond were also sought from every side of the bond. In a further try DFT led the etchant to the bond along 5 open lines, which PET-MAD had helped to choose. On a line, one of the etchant's atoms was held near points 0.2 Å apart while the rest relaxed roughly, and was then let go. Saddles were sought freely from the humps of any line that ended as asked. Of 5 starts, 3 gave the step's new bonds with no other change, and 2 took the etchant to another atom or bond. On 1 line of the former, the saddle that was found led elsewhere. That gave no whole path that could be used.", "zero_point_terms": "They are harmonic, from the vibrations of 9 atoms at and around the reacting bonds, with all the others held.", "warnings": "The optimiser's points go through the program's interface for dynamics, which can warn of a trajectory's energy whenever the search jumps to an unrelated structure. A real change of electronic state at a given structure shows against its single point, and is then listed as a doubt."}, "known_errors": ["For five abstractions of H from silanes and germane by H or Br atoms in the gas, whose measured activation energies are 0.03 to 0.22 eV, r²SCAN+rVV10 and HSE06-D3(BJ) gave no barrier, and CCSD(T) on r²SCAN+rVV10's paths was 67% too low, so all missed our mark. The highest step of one atom's removal didn't predict the measured activation energies of eight whole etches of Si and SiO₂, and missed our mark. Three of those, all by halogens or their atoms, had a stage for which no path to a stable product was found, and the other five were off by 0.8 eV on average (about 80%).", "In a random 44 steps with a whole barrier, a harder search from another seed moved that by a mean 0.04 eV (3%), and lowered no highest saddle by over 0.05 eV, but in two it found only a barrier 0.3 or 0.5 eV (5 or 48%) higher. Of eight with a partial or stray path, it lowered one by 1.05 eV (75% of those barriers' mean). Of 11 with no barrier, it gave a saddle in one. ", "Energies are electronic ones, extrapolated to no smearing, with no zero-point, thermal or entropy terms and no spin–orbit coupling. They hold for this slab and coverage, and the slab's size wasn't varied for this case.", "So the lack of a path doesn't show that this step is hard."], "doubts": ["Semilocal DFT spreads an unpaired electron too widely, which usually lowers a radical's barriers, and can remove them.", "Spin–orbit coupling is left out. It lowers a free halogen atom more than a bound one, so energies from the gas are too low, slightly for Cl and most for I.", "Some of these results are doubtful; see the notes after them."], "reacting_bonds": {"mechanism_searched": "The radical binds to the reacting Si atom, and the bond parts. An attack on the bond's other atom is another step.", "where_the_product's_search_began": "directly", "bonds_to_form": ["Si49–Cl82"], "bonds_to_break": ["Si49–Si52"]}, "outcome": "No path for this step was found, so the barrier is unknown. The search ended thus: “The search with the potential found no path.” The product is the lowest that a separate search with the potential found, relaxed by DFT. That was the first search's, and a lower one was then found. One line along which DFT led the etchant did end with the step's bonds made and parted, though it gave no saddle that leads there. In r²SCAN+rVV10 its rough points rose by up to 0.10 eV, and its top lay at -0.14 eV from the reactants apart. So from that line's start the barrier is probably no higher than that rise.", "values": [{"quantity": "barrier", "definition": "No path was found.", "eV": null}, {"quantity": "reaction energy", "definition": "The energy of the surface after the step less that of the reactants apart. It's negative where the step releases energy.", "eV": {"r²SCAN+rVV10": -1.58, "HSE06-D3(BJ)": -1.43, "rev-vdW-DF2": -1.61, "RPBE": -0.78, "r²SCAN+rVV10 in VASP": -1.54}, "agreement": "The slab's 3 methods with dispersion agree on the sign, and span 0.18 eV, or 11% of r²SCAN+rVV10's value. RPBE, without dispersion, has the same sign as r²SCAN+rVV10.", "zero_point_term_to_add_eV": {"r²SCAN+rVV10": 0.04}}, {"quantity": "reaction energy to the lowest product found", "definition": "The step's energy, to the lowest product found, which DFT reached at the end of one of the further try's lines. No path to that product is given. This case's series take this value. Its route or site: directly. In it Si49 is bonded to O81, Cl73, Cl82 and Si41; Si52 is bonded to Cl76, Si43 and Si44; Cl82 is bonded to Si49. Unlike in the equation, its radical doesn't bridge the parted bond.", "eV": {"r²SCAN+rVV10": -1.99, "HSE06-D3(BJ)": -1.95, "rev-vdW-DF2": -1.89, "RPBE": -1.08, "r²SCAN+rVV10 in VASP": -1.97}, "agreement": "The slab's 3 methods with dispersion agree on the sign, and span 0.10 eV, or 5% of r²SCAN+rVV10's value. RPBE, without dispersion, has the same sign as r²SCAN+rVV10."}], "states": {"about": "All of these are r²SCAN+rVV10's, unless a key names another method. An atom's number is its place in the cell, and a bonded neighbour is any atom within about 1.3 times the sum of the covalent radii, which at a saddle can be a mere contact. Energies count from the surface before the step, with any arriving gas far away. Bader's charges are left out where their basins were doubtful, and on a slab with covalent bonds between like atoms, where their signs can mislead. Löwdin's are on another scale, and are too positive by the electrons that their orbitals miss, as their mean shows. Atoms' moments are Hirshfeld's. A slab's gap and edges are those of the whole thin slab at its k-points, surface states and underside included, so they aren't the material's own. Those points omit Γ, so they can overstate even the slab's gap, and serve only to compare states. The dipole is the whole cell's, and is positive where its positive end is on top.", "in_order": [{"state": "the surface before the step", "is": "a minimum", "lengths_Å": {"Si49–Si52": 2.41}, "bonded_neighbours_Å": {"Si49": "O81 1.63, Cl73 2.04, Si41 2.35, Si52 2.41", "Si52": "Cl76 2.06, Si44 2.35, Si43 2.36, Si49 2.41"}, "loewdin_charges_e": {"Si49": 0.88, "Si52": 0.33, "mean of all atoms": 0.04}, "gap_eV": {"r²SCAN+rVV10": 1.7, "HSE06-D3(BJ)": 2.16}, "band_edges_from_the_vacuum_eV": {"r²SCAN+rVV10": {"highest_filled": -6.28, "lowest_empty": -4.58}, "HSE06-D3(BJ)": {"highest_filled": -6.62, "lowest_empty": -4.46}}, "dipole_e_Å": -0.67}, {"state": "the arriving gas", "is": "an atom of Cl", "bonded_neighbours_Å": {"Cl82": "none"}, "loewdin_charges_e": {"Cl82": 0.01, "mean of all atoms": 0.01}, "moments_muB": {"molecule": 1.0, "Cl82": 1.0}}, {"state": "the surface after the step", "is": "a minimum", "energy_eV": -1.58, "lengths_Å": {"Si49–Cl82": 2.2, "Si49–Si52": 3.83}, "bonded_neighbours_Å": {"Si49": "O81 1.59, Cl73 2.01, Cl82 2.20, Si41 2.31", "Si52": "Cl76 2.04, Cl82 2.34, Si44 2.31, Si43 2.31", "Cl82": "Si49 2.20, Si52 2.34"}, "loewdin_charges_e": {"Si49": 1.1, "Si52": 0.56, "Cl82": -0.08, "mean of all atoms": 0.05}, "gap_eV": {"r²SCAN+rVV10": 0.0, "HSE06-D3(BJ)": 0.0}, "dipole_e_Å": -0.38, "other_bonds_since_the_reactants": "Si52–Cl82 formed"}]}, "structures": {"about": "Positions in Å of the reacting groups and the atoms that hold them, with the vacuum along +z. The minima and saddles are r²SCAN+rVV10's. The slab is periodic in its plane, so two bonded atoms may be printed a cell apart.", "the surface before the step": "Si41 4.22 6.77 13.78; Si43 4.00 1.46 13.75; Si44 6.77 4.14 13.73; Si49 3.55 5.07 15.27; Si52 5.03 3.19 14.99; Cl73 3.60 5.56 17.25; Cl76 5.67 2.49 16.82; O81 1.99 4.77 14.91", "the surface after the step": "Si41 4.26 6.86 13.75; Si43 3.95 1.39 13.69; Si44 6.82 4.17 13.66; Si49 3.13 5.73 15.41; Si52 5.44 2.74 14.83; Cl73 2.75 6.75 17.10; Cl76 6.35 1.74 16.35; O81 1.83 4.96 14.91; Cl82 4.34 4.15 16.34"}, "notes_on_the_results": {"doubts": ["In the surface after the step the total moment doesn't fit the number of electrons, since levels are partly filled over the k-points. That is no true spin state of one reacting site."]}, "run_times": ["relaxations with the learned potential PET-MAD and D3(BJ) (81 atoms): 42 s on 8 vCPUs (Intel Xeon).", "r²SCAN+rVV10 relaxation in our DFT code, with the learned potential PET-MAD choosing the steps, 7 runs (81 to 82 atoms): 53 to 1,774 s each on 16 vCPUs (AMD EPYC, Intel Xeon).", "r²SCAN+rVV10 single point in our DFT code, with a search for lower electronic states, 9 runs (81 to 82 atoms): 125 to 997 s each on 16 vCPUs (AMD EPYC, AMD EPYC 9755, Intel Xeon).", "search for the step's paths with the learned potential PET-MAD and D3(BJ), 2 runs (82 atoms): 483 to 1,623 s each on 16 vCPUs (AMD EPYC, Intel Xeon).", "starts for a second search with the learned potential PET-MAD and D3(BJ), 2 runs (82 atoms): 85 to 109 s each on 8 vCPUs (AMD EPYC).", "searches for saddles and their ends with a learned potential, and not DFT, 2 runs (82 atoms): 67 to 71 s each on one shared H100.", "search for the lowest product with the learned potential PET-MAD and D3(BJ) (82 atoms): 194 s on 16 vCPUs (AMD EPYC).", "r²SCAN+rVV10 relaxation of a molecule in our DFT code, with the learned potential PET-MAD choosing the steps (1 atoms): 320 s on 8 vCPUs (Intel Xeon).", "r²SCAN+rVV10 single point of a molecule in our DFT code, with a search for lower electronic states (1 atoms): 499 s on 8 vCPUs (Intel Xeon).", "rev-vdW-DF2 single point of a molecule in our DFT code, with a search for lower electronic states (1 atoms): 157 s on 8 vCPUs (Intel Xeon).", "RPBE single point of a molecule in our DFT code, with a search for lower electronic states (1 atoms): 74 s on 8 vCPUs (Intel Xeon).", "HSE06-D3(BJ) single point of a molecule in our DFT code, with a search for lower electronic states (1 atoms): 78 s on 8 vCPUs (Intel Xeon).", "rev-vdW-DF2 single point in our DFT code, with a search for lower electronic states, 4 runs (81 to 82 atoms): 59 to 107 s each on 16 vCPUs (AMD EPYC, Intel Xeon).", "RPBE single point in our DFT code, with a search for lower electronic states, 4 runs (81 to 82 atoms): 43 to 89 s each on 16 vCPUs (AMD EPYC, Intel Xeon).", "HSE06-D3(BJ) single point in our DFT code, with a search for lower electronic states, 2 runs (81 to 82 atoms): 650 to 1,214 s each on 16 vCPUs (Intel Xeon).", "r²SCAN+rVV10 force constants by finite differences in our DFT code, 4 runs (81 to 82 atoms): 502 to 1,314 s each on 16 vCPUs (AMD EPYC, Intel Xeon).", "r²SCAN+rVV10 force constants by finite differences in our DFT code (1 atoms): 235 s on 8 vCPUs (Intel Xeon).", "single points on a second search's paths with the learned potential PET-MAD and D3(BJ) (82 atoms): 25 s on 4 vCPUs (Intel Xeon).", "r²SCAN+rVV10 search for saddles and their ends in our DFT code, with the learned potential PET-MAD choosing the steps (82 atoms): 9,057 s on 16 vCPUs (Intel Xeon).", "HSE06-D3(BJ) single point in our DFT code, with a search for lower electronic states, 2 runs (82 atoms): 16 to 18 s each on one H100.", "single points of a molecule or a capped cluster in HSE06-D3(BJ), ωB97M-V, r²SCAN+rVV10, in a triple-zeta basis, in our DFT code, 3 runs (1 to 26 atoms): 4 to 100 s each on 8 vCPUs (AMD EPYC, Intel Xeon).", "CCSD(T) of a molecule or a capped cluster in a triple-zeta basis, with MP2 in a quadruple-zeta one, in our DFT code, 2 runs (25 to 26 atoms): 143 to 1,342 s each on 32 vCPUs (AMD EPYC, Intel Xeon).", "CCSD(T) of a molecule or a capped cluster in a triple-zeta basis, with MP2 in a quadruple-zeta one, in our DFT code (1 atoms): 3 s on 8 vCPUs (AMD EPYC).", "search for open lines to the bond with the learned potential PET-MAD and D3(BJ) (82 atoms): 886 s on 16 vCPUs (AMD EPYC).", "r²SCAN+rVV10 search for a direct attack in our DFT code, with the learned potential PET-MAD choosing the steps, 5 runs (82 atoms): 926 to 11,425 s each on 16 vCPUs (AMD EPYC, Intel Xeon).", "search for an intact product with the learned potential PET-MAD and D3(BJ) (82 atoms): 375 s on 16 vCPUs (AMD EPYC)."]}